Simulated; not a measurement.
{"formula": "CrVO4", "space_group": "C2/m", "property": "band gap", "method": {"name": "HSE06, without phonons or spin–orbit coupling", "program": "dft", "known_error": "In our tests on 44 magnetic insulators of 3d metals, HSE06 missed the measured gap, mostly an edge of absorption, by 0.7 eV on average, and was usually too wide."}, "notes": ["The least direct gap is taken within one spin.", "HSE06's band edges were sought on its k-mesh, at points where the ground state's bands lie at or near their edges, and where its own levels pointed to a narrower gap. So a place that symmetry doesn't fix is usually taken from those bands, and is only rough.", "Coordinates of k are in the reciprocal axes of the conventional cell.", "The remaining notes are on the crystal's structure and ground state.", "A crystal with this formula and space group has been made, but this one began from another, predicted structure, and needn't have the same arrangement of atoms.", "r²SCAN+U can choose the wrong magnetic order, or give one to a crystal that really has none."], "values": {"band_gap_eV": 2.37, "gap_type": "indirect", "valence_top_at": "zone-boundary point k = (0, 0, 0.5)", "conduction_bottom_at": "near k = (0.9, 0.31, 0.05)", "least_direct_gap_eV": 2.61, "least_direct_gap_at": "near k = (0.53, 0.36, 0.19)", "sizes_of_the_largest_moments_within_atomic_spheres_μB": {"Cr": 2.37, "V": 0.14}}, "measured": ["Measured on CrVO4 (orthorhombic CrVO4-type (phase III), Cmcm): band gap 2.62 eV (powder, 300 K, optical absorption).", "Measured on CrVO4 (phase II): band gap 2.6 eV.", "Measured on CrVO4 (Cmcm): optical gap 2.62 eV (from a Tauc plot for direct transitions, at room temperature, by optical absorption, on a pressed polycrystalline pellet).", "Measured on CrVO4 (CrVO4 type, Cmcm): ordered moment 2.1 μB (for Cr, neutron diffraction).", "Measured on VCrO4 (Cmcm): ordered moment 2.1 μB (powder, for Cr, 4.2 K, low-resolution neutron diffraction)."], "structure": {"cell": {"a": 11.87, "b": 3.737, "c": 6.426, "beta": 107.59}, "sites": [["Cr", "4i", 0.2058, 0, 0.313], ["V", "4i", 0.1014, 0, 0.7297], ["O", "4i", 0.0488, 0, 0.3473], ["O", "4i", 0.1442, 0, 0.9982], ["O", "4i", 0.2568, 0, 0.643], ["O", "4i", 0.3705, 0, 0.3085]], "relaxed_in": "r²SCAN+U (U = 1 eV on Cr and 1 eV on V)", "starting_structure": "a calculated one from the Open Quantum Materials Database"}, "ground_state": {"method": "r²SCAN+U", "program": "dft", "energy_above_hull_meV_per_atom": 31, "band_gap_eV": 1.23, "magnetic_order": "ferromagnetic"}, "notes_on_the_results": {"notes": ["Both edges belong to the majority spin.", "The remaining notes are on the crystal's structure and ground state.", "The crystal lies 31 meV per atom above another structure of this formula, a measured one (COD 1537316) in space group Cmcm."]}, "run_times": {"this_property": ["HSE06 single point with band energies (12 atoms, 72 k-points, bands at 7 k-points, spin-polarised): 30 s on 16 vCPUs (AMD EPYC)."]}}